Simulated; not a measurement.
{"property": "adsorption energy", "adsorbate": "CF4", "adsorbate_name": "carbon tetrafluoride", "adsorbate_formula": "CF4", "surface": "bare W(110)", "series": ["Adsorption of the fluoromethanes on bare W(110), changing the number of F", "Adsorption of the fluorocarbons on bare W(110), changing the carbon frame", "Adsorption of CFx on bare W(110), changing the number of F", "Adsorption of compounds of C on bare W(110), changing the ligands", "Adsorption of the compounds MF4 on bare W(110), changing the central atom M", "Adsorption of CF4 on the close-packed faces of bare metals, changing the metal", "Adsorption of CF4 on the metals, nitrides and oxides that meet in selective deposition, changing the surface"], "definition": "The energy of the slab with one adsorbate, less those of the relaxed clean slab and the free adsorbate, so that a negative one means binding. It has no zero-point, thermal or spin–orbit term.", "method": "Plane-wave PAW DFT, with a dipole correction and Gaussian smearing of 0.2 eV, extrapolated to none. r²SCAN+rVV10 relaxed the slabs at a cutoff of 570 eV with a Γ-centred 3×3 mesh. rev-vdW-DF2 and vdW-DF2 each relaxed the lowest structure and its references again, with no search of its own (so a looser form may be lower in it) and with the slab scaled to its own lattice, at 510 eV (570 for vdW-DF2). The free adsorbate is in a box, at Γ with 0.01 eV of smearing. The DFT code's cutoffs are the middle of a smooth edge, and its single points have its search for lower electronic states. The slab's runs have no spin.", "slab": "The slab was cut from the bulk crystal, with 4 atomic layers. The lowest 2 are held at the bulk's places. Its cell has 64 W, and one adsorbate on one side, which is 0.88 per nm².", "search": "The learned potential PET-MAD with D3 and another learned potential proposed poses from 208 starts and 48 further moves. DFT took a few steps in 10 trials, and went on to relax 4. The search was for the whole molecule, and didn't look for its reactions, whose products may lie much lower. Starts were put in contact, so a barrier may lie between the gas and a structure here.", "known_errors": "Against 16 measured energies of NH₃ and small organic molecules on Cu, Ag, Au and Pt, r²SCAN+rVV10 failed our check. It missed them by 0.22 eV on average (31% of their mean), always binding too strongly, and changes between like cases by 0.22 eV (42%). The other methods' errors in the energies were 11% in rev-vdW-DF2, 34% in vdW-DF2 and 55% in RPBE (4 cases). None of those adsorbates had F. Against the RPA on its own structures, on Cu, Ru, Mo and TiN, r²SCAN+rVV10 bound molecules more strongly by 0.42 eV on average (44%, in 38 cases), and atoms and radicals by 0.45 eV (12%, in 17). rev-vdW-DF2 did so by 21% and 13%. In 70 random cases, two searches that were at least as thorough as this one differed by over 0.05 eV in five (by up to 1.2 eV, or about 50%), and in a sixth only one of them found a minimum with the molecule whole. So a lower structure is missed in a few per cent or more. In 25 cases, 1.3 to 2 times the area moved the energy by 0.02 eV on average (1%), and 0.19 at most. On ten metallic faces two more held layers moved CO's and O's energies by 0.06 eV on average (2%), and by 0.13 at most.", "adsorption_energy_eV": {"r²SCAN+rVV10": -0.22, "rev-vdW-DF2": -0.14, "vdW-DF2": -0.16}, "agreement": "The 3 functionals agree on the sign. They span 0.08 eV, or 36% of r²SCAN+rVV10's value.", "in_r²SCAN+rVV10": {"geometry": {"about": "A bond here is a distance within 0.4 Å of the sum of two covalent radii, or 0.3 Å with H.", "binding": "No atom of it is within bonding distance of the surface, and it has no ordinary hydrogen bond.", "pair_that_comes_nearest_to_a_bond_ang": {"adsorbate F to surface W": 3.4}, "height_of_its_lowest_F_over_the_outermost_W_ang": 3.38, "its_most_changed_bonds_free_and_adsorbed_ang": {"C–F": [[1.324, 1.321], [1.324, 1.327], [1.324, 1.326], [1.324, 1.325]]}, "largest_move_in_the_slab_but_for_H_ang": {"W": 0.0}, "shortest_distance_to_its_periodic_images_ang": 8.8}, "parts_of_the_energy_eV": {"straining_the_slab": 0.0, "straining_the_adsorbate": 0.0, "joining_the_two_in_those_shapes": -0.22}, "rVV10's_term_within_the_whole_eV": -0.18, "bader_charges_e": {"net_on_the_adsorbate's_atoms": -0.05}, "dipole_of_the_free_adsorbate_debye": 0.0, "work_function_clean_and_covered_eV": [4.99, 4.84], "d_band_centre_of_the_clean_site_from_the_fermi_level_eV": {"W": 0.0}, "vibrations": {"about": "Harmonic and unscaled. The slab is fixed. Modes against the surface are rough, and those under 100 cm⁻¹ aren't listed.", "free_per_cm": [1242, 1238, 1238, 901, 623, 623, 623, 429, 429], "adsorbed_per_cm": [1243, 1216, 1210, 897, 620, 620, 619, 428, 428], "change_of_zero_point_energy_on_adsorption_eV": 0.01}, "structure": {"about": "In Å, from the slab's nearest atom, with z along the outward normal.", "cell_ang": [[10.951, 0.0, 0.0], [-3.65, 10.325, 0.0], [0.0, 0.0, 24.0]], "adsorbate": ["C 1.25 -0.82 3.89", "F 1.20 -0.77 5.21", "F 0.23 -0.14 3.39", "F 2.39 -0.30 3.46", "F 1.16 -2.09 3.50"], "nearest_atoms_of_the_slab": ["W 0.00 0.00 0.00", "W 2.74 0.00 0.00", "W 0.91 -2.58 0.00", "W 3.65 -2.58 0.00", "W -0.91 2.58 0.00", "W -2.74 0.00 0.00", "W 1.83 2.58 0.00", "W -1.83 -2.58 0.00", "W 5.48 0.00 0.00", "W 1.83 -5.16 0.00"]}}, "as_the_other_functionals_relaxed_it": {"rev-vdW-DF2": {"lattice_longer_by_percent": 0.3, "distance_from_its_F_to_W_ang": 3.63}, "vdW-DF2": {"lattice_longer_by_percent": 2.7, "distance_from_its_F_to_W_ang": 3.71}}, "orbital_levels_from_the_vacuum_eV": {"about": "An empty level within 1.2 eV of the vacuum is left out.", "r²SCAN+rVV10": {"free_adsorbate": {"highest_filled": -10.92}}}, "runs_below": "They are those on the slab with its adsorbate, and any that ran out of memory. The references' had like inputs, and are left out with their warnings. The first steps were stopped after six on purpose, which the DFT code can call a failure.", "run_times": ["relaxations with a learned potential, and not DFT (69 atoms): 13 s on one shared H100.", "search for poses with the learned potential PET-MAD-S 1.6.0 and D3 (69 atoms): 1,010 s on 16 vCPUs (AMD EPYC).", "r²SCAN+rVV10 first steps from several poses in the DFT code, 3 runs (69 atoms): 967 to 2,267 s each on 8 vCPUs (AMD EPYC).", "r²SCAN+rVV10 relaxation, 3 runs (69 atoms): 694 to 1,601 s each on 8 vCPUs (AMD EPYC, Intel Xeon).", "r²SCAN+rVV10 forces at displaced structures, for vibrations, in the DFT code (69 atoms): 4,875 s on 8 vCPUs (AMD EPYC).", "r²SCAN+rVV10 single point (69 atoms): 394 s on 8 vCPUs (AMD EPYC).", "rev-vdW-DF2 relaxation (69 atoms): 170 s on 8 vCPUs (AMD EPYC).", "rev-vdW-DF2 single point (69 atoms): 123 s on 8 vCPUs (AMD EPYC).", "vdW-DF2 relaxation (69 atoms): 1,195 s on 8 vCPUs (AMD EPYC).", "vdW-DF2 single point (69 atoms): 72 s on 8 vCPUs (AMD EPYC)."]}